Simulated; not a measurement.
{"formula": "Tl2BaCeSe4", "space_group": "P2/m", "property": "spin–orbit splittings at the band edges", "method": {"name": "r²SCAN with spin–orbit coupling", "program": "dft", "known_error": "In our tests on 11 semiconductors with no atom heavier than tellurium, r²SCAN's split-off energies were typically 5% under the measured ones (in Carrier and Wei, arXiv:cond-mat/0403409), while its gaps are usually too narrow, and its spin splittings have had only one test against measurement (Sakano et al., arXiv:1205.3005)."}, "notes": ["The bands, and so the gap, were made self-consistent with spin–orbit coupling, with no atom moved.", "The crystal has an inversion, which with time reversal keeps every level twofold, so no band's spins are split.", "Coordinates of k are in the reciprocal axes of the conventional cell.", "The remaining notes are on the crystal's structure and ground state.", "r²SCAN leaves the 4f electron of trivalent Ce at the Fermi level, which can make an insulator a metal. A partly filled 4f shell has several states in r²SCAN, and a calculation can end in one that is up to 0.1 eV per atom above the lowest.", "The ground state's two gaps alone don't show whether spin–orbit coupling has inverted the bands.", "With spin–orbit coupling a gap in r²SCAN+rVV10 is usually too narrow, unless the bands are inverted, so it needn't be nearer the real one than the gap without."], "caution": "Some of these results are doubtful; see the notes after them.", "structure": {"cell": {"a": 7.785, "b": 4.412, "c": 7.905, "beta": 108.72}, "sites": [["Tl", "1a", 0, 0, 0], ["Tl", "1e", 0.5, 0.5, 0], ["Ba", "1f", 0, 0.5, 0.5], ["Ce", "1g", 0.5, 0, 0.5], ["Se", "2m", 0.2782, 0, 0.7206], ["Se", "2n", 0.289, 0.5, 0.2867]], "relaxed_in": "r²SCAN+rVV10", "starting_structure": "a calculated one from the Alexandria database"}, "values": {"r²SCAN_gap_without_the_coupling_eV": 0.22, "r²SCAN_gap_with_the_coupling_eV": 0.11, "valence_top_at": "zone-boundary point k = (0, 0, 0.5)", "conduction_bottom_at": "zone-boundary point k = (0.5, 0.5, −0.5)", "valence_spin_splitting_meV": 0, "valence_spin_splitting_coefficient_α_eV_Å": 0, "conduction_spin_splitting_meV": 0, "conduction_spin_splitting_coefficient_α_eV_Å": 0}, "ground_state": {"method": "r²SCAN+rVV10", "program": "dft", "energy_above_hull_meV_per_atom": 53, "magnetic_order": "none"}, "notes_on_the_results": {"notes": ["In so narrow a gap the coupling may have inverted the bands, which this calculation doesn't check.", "Without the coupling, neither edge is a threefold level that lies clear of the other bands, so no split-off energy is given.", "The remaining notes are on the crystal's structure and ground state.", "In r²SCAN+rVV10, a gap as narrow as this crystal's is often half the real one, or less.", "Its Ce comes out tetravalent, with no moment, which is doubtful in a compound without N, O, F or Cl: in our tests Ce was trivalent in all 30 such compounds that had a gap and a measured structure, though most of their formulas ask for that. So the real crystal, if it exists, may have moments on Ce, and then a narrower gap or none, whatever the method's usual error."]}, "run_times": {"this_property": ["r²SCAN single point, 2 runs (8 atoms): 8 s (36 k-points) and 23 s (144 k-points) on 4 vCPUs (Intel Xeon).", "r²SCAN single point with band energies (8 atoms, 100 k-points, bands at 163 k-points): 15 s on 16 vCPUs (Intel Xeon).", "r²SCAN single point with band energies (8 atoms, 100 k-points, bands at 22 k-points): 30 s on 4 vCPUs (Intel Xeon).", "r²SCAN+SOC single point with band energies (8 atoms, 54 k-points, with a search for the band edges over many further k-points): 15 s on 16 vCPUs (Intel Xeon).", "Together these used 12 vCPU-minutes."]}}